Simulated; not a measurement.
{"formula": "Ba3CoMn2O9", "space_group": "C2/m", "property": "magnetic ground state among collinear orders", "method": {"name": "r²SCAN+U (U = 2.3 eV on Co and 1.7 eV on Mn)", "program": "dft", "known_error": "On oxides and halides with a U in our tests, it told rightly whether a magnet has a net moment or is an antiferromagnet in 158 of 184, missed measured ordered moments by 0.3 μB on average, and gave an order to 10 of 11 that really have none. Its competing phases and elements may have used one too. Put on one zero, their energies agreed within 0.13 meV per atom in nine of ten, but about one magnetic run in fifty ended in another state."}, "notes": ["The moments are spins alone, and a site's is that within a sphere whose radius is about 0.4 of its atom's shortest bond.", "A label such as O4 counts that element's sites, in the structure's order.", "In our tests on oxides, the gap in r²SCAN with a U missed measured ones by 0.5 eV on average, and was about as often too wide as too narrow.", "With a U, an order of the d orbitals can distort a crystal far more than it really does."], "caution": "Some of these results are doubtful; see the notes after them.", "values": {"magnetic_order": "antiferromagnetic", "kind_of_order_is_decided_in_this_method": true, "net_moment_μB_per_formula_unit": 0.0, "site_moments_μB": {"Co": [0.9, -0.9], "Mn": [2.56, -2.56], "O4": [0.05, -0.05]}, "list_of_orders": [{"order": "the ground state's order (spins opposed in all of the Co–Mn pairs at 2.47 Å, all of the Mn–Mn pairs at 3.84 Å and all at 3.87 Å)", "energy_meV_per_magnetic_atom": -44}, {"order": "spins opposed in half of the Co–Mn pairs at 2.47 Å, all of the Mn–Mn pairs at 3.84 Å and all at 3.87 Å", "energy_meV_per_magnetic_atom": -39}, {"order": "spins opposed in none of the Co–Mn pairs at 2.47 Å, all of the Mn–Mn pairs at 3.84 Å and all at 3.87 Å", "energy_meV_per_magnetic_atom": -35}, {"order": "parallel spins", "energy_meV_per_magnetic_atom": 0}]}, "structure": {"cell": {"a": 9.809, "b": 5.651, "c": 7.68, "beta": 114.92}, "sites": [["Ba", "2a", 0, 0, 0], ["Ba", "4i", 0.2188, 0, 0.6539], ["Co", "2d", 0, 0.5, 0.5], ["Mn", "4i", 0.38, 0, 0.1443], ["O", "2b", 0, 0.5, 0], ["O", "4e", 0.25, 0.25, 0], ["O", "4i", 0.2937, 0, 0.3241], ["O", "8j", 0.0142, 0.2816, 0.3272]], "relaxed_in": "r²SCAN+U (U = 2.3 eV on Co and 1.7 eV on Mn)", "starting_structure": "a guess, made by putting other elements into another crystal's structure, and relaxing or resizing it with learned potentials"}, "ground_state": {"method": "r²SCAN+U", "program": "dft", "energy_above_hull_meV_per_atom": 0}, "notes_on_the_results": {"notes": ["By their coarse meshes of k-points, the list's energies can be several meV off.", "The crystal's structure is within 0.1 Å of space group R-3m.", "The crystal's relaxation began in space group R-3m with 15 atoms in the primitive cell, and didn't keep that symmetry.", "Spins are opposed in all of the Co–Mn pairs at 2.48 Å. The spins form alternating (001) layers, 2.0 to 2.5 Å apart. The pairs that O bridges at over 140° are Mn–O–Mn at 3.83 Å (180°) and 3.85 Å (180°), all opposed.", "This is the lowest state found from 23 collinear starts. The list's distances and energies, per Co or Mn atom, are from rougher runs with fewer k-points, on the structure relaxed from parallel spins. With the two compared states relaxed and with the full k-points, this state lies 47 meV per Co or Mn atom below parallel spins. Started afresh on this state's own structure, with no atom moved, parallel spins lie 49 meV per Co or Mn atom above it. The list leaves out further states, from −35 up.", "The electrons with a U may settle in several states, and this is the lowest that a search found in this cell. The orbitals with a U have less symmetry than the starting structure, and the atoms were free to follow. A run that starts from free atoms' orbitals, with high parallel spins, ends instead in another insulating state with moments of 3.2 μB. That lies 125 meV per atom above the lowest state that a search of the orbitals finds, with both on a starting guess that a learned potential had relaxed and DFT hadn't."]}}